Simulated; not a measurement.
{"step": "SiH3CH3* → CH3* + SiH3*", "covered_by": "Cl*, 10 in the cell, or 8.5 a nm²", "face": "CoSi(100)", "about": "Part of a network of reactions for the thermal atomic layer deposition of CoSi on itself. The slab was cut from the crystal at rev-vdW-DF2's lattice (a = 4.419 Å), and is 7.5 Å thick, with its lowest 50% of atoms held and Co and Si outermost. In rev-vdW-DF2 it had the lowest surface energy, by only 1 to 3%, of 29 endings of 6 low-index faces that aren't polar, each in its smallest cell, at chemical potentials midway between those of the film's equilibria with its two neighbouring solids. In rev-vdW-DF2's tests of this slab with Cl, CO and an adatom, a finer k-mesh than the energies' moved an energy of adsorption by up to 0.008 eV (0.5%), a wider cell (where the site was the same) by 0.005 eV (0.3%), and more held layers by 0.01 eV (0.7%), where the percentages are of those energies' mean size. The clean slab has no moment in rev-vdW-DF2, but r²SCAN+rVV10 has a magnetic state that is 20 meV an atom lower, which isn't used.", "method": "Plane-wave PAW DFT in our DFT code. rev-vdW-DF2 made the structures and vibrations, from starts that learned potentials proposed, and r²SCAN+rVV10, optB88-vdW and RPBE are single points on those structures. optB88-vdW is close kin to rev-vdW-DF2, so their agreement shows little. RPBE has no dispersion, so it binds large fragments too weakly, to the slab and to each other. A star marks what is adsorbed. Energies are electronic, with no zero-point energy unless they say so. PET-MAD ran with D3 dispersion. The slab is Co48Si48, with its lowest 48 atoms held, in a cell of 1.17 nm² by 27.5 Å, with a dipole correction. Its k-mesh is 2×2 shifted for structures and 3×3 for energies, which are extrapolated from a Gaussian smearing of 0.2 eV. Each energy had a search for lower electronic states. rev-vdW-DF2's also tested for a magnet, and the other methods have spin only where it found one. In a bond or a structure the slab's atoms are marked (s) and the layer's (l), and z is from the slab's highest atom under the layer alone. Atoms count as bonded within 1.22 times the sum of their covalent radii plus 0.1 Å, and hollows of different stacking aren't told apart. Wavenumbers are with the slab held still, so by the reduced mass the stretch of a bond to one of its atoms is too low, by up to about half where that atom is much the lighter. The layer is held still too, so the stretch of a heavy atom's bond to one of its light atoms can be several times too low. The layer's copies are spectators, and whatever the equation names is added to them. Every structure has that same count, which stay whole on the slab but are arranged anew, and its energy is taken against the layer alone, as its own search arranged it, which needn't be the lowest way. What is added can squeeze the spectators into the rest of a small cell, which can cost more than on a wide face at this coverage. Only a metal atom that is added, bare or in a complex, may bond to spectators, and not if one of its ligands is their like. Any other bond to one counts as another species, and so as another step. Whether such a layer would form, or last at a process's temperature, isn't tested here. Each reactant and product is at its lowest found, in a cell of its own with the whole layer. But SiH3CH3* was sought by landing the free molecule, so a lower form may lie behind a barrier. A path may pass through such a form, and the values still count from the given one.", "the_layer_alone_in_rev-vdW-DF2": {"copies_by_their_bonds": {"Cl to 1 Co and 1 Si": 8, "Cl to 1 Si": 2}, "it_rebuilds_the_face": "It moves atoms of the slab by up to about 1.1 Å."}, "search": "The learned potential PET-MAD began 18 scans and 40 guesses with the bonds half made, tried tops in 80 further arrangements of the spectators, and refined the lowest. A further search put DFT's top on the clean face among the spectators. DFT tried only the lowest few paths, and a lower one may exist. Moves between sites, of the spectators too, are taken to be faster than the step.", "known_errors": ["Against 15 barriers of small molecules on Ru, Rh, Ir and NiAl, derived from measurements (three are those of functionals that match molecular beams, one of them RPBE), the mean absolute error was 0.41 eV (46% of the mean size) in rev-vdW-DF2, 0.50 (55%) in r²SCAN+rVV10, 0.35 (39%) in optB88-vdW and 0.16 (18%) in RPBE. On average rev-vdW-DF2 put the 7 from the gas 0.56 eV (77%) too low, the 5 splittings on the surface 0.29 eV (31%) too low and the 3 recombinations 0.28 eV (22%) too high. In rev-vdW-DF2, 29 differences between them of over 0.2 eV (0.87 on average) were 58% off, and 86% had the right sign. So rev-vdW-DF2 missed our pass mark (0.2 eV and 25%, with differences under 50% off and 85% right in sign). RPBE met it. Trends between faces are barely tested. No measured case had a halogen, a precursor or a large ligand, or was on Mo or a silicide.", "That check is of clean faces. Among spectators only two values were checked, water's binding among O on Ru and CO's barrier to burning among O on Rh (with 0.44 of a layer, against the measured 0.5), and the mean absolute error was 0.18 eV (20% of the mean size) in rev-vdW-DF2, 0.33 (37%) in r²SCAN+rVV10, 0.18 (21%) in optB88-vdW and 0.27 (30%) in RPBE. These are too few for a pass.", "A lower arrangement may exist. A fragment that is no step's reactant has seldom had such a start.", "Of 161 random states and tops on covered faces, a search twice as long from another seed found one lower by over 0.1 eV for 29 (18%), by 1.12 eV at most, and only a higher one for 25. It found one for 1 of the 2 that had none.", "In 14 random cases with no spin in the narrower cells, VASP's r²SCAN+rVV10 gave the saddles' heights over their two ends within 0.008 eV of this program's on average (1.0% of their mean size), and 0.04 eV at worst."], "outcome": "The top is a saddle that was converged on DFT's forces, with a negative curvature along its mode. DFT relaxations from its two sides gave the structures before and after it. Those could stop at 0.05 eV/Å, so either may be a shelf and no true minimum.", "top_above_the_reactants_eV": {"covered": {"rev-vdW-DF2": 2.74, "r²SCAN+rVV10": 2.65, "optB88-vdW": 3.28, "RPBE": 3.97, "range": "1.32 eV, 42% of their mean size (0.63 eV without RPBE)"}, "clean": {"rev-vdW-DF2": 0.88, "r²SCAN+rVV10": 1.0, "optB88-vdW": 0.85, "RPBE": 1.07}}, "top_above_the_free_molecule_eV": {"covered": {"rev-vdW-DF2": 2.47, "r²SCAN+rVV10": 2.38, "optB88-vdW": 2.91, "RPBE": 4.12, "range": "1.74 eV, 59% of their mean size (0.53 eV without RPBE)", "signs": "agree"}, "clean": {"rev-vdW-DF2": -0.34, "r²SCAN+rVV10": -0.47, "optB88-vdW": -0.26, "RPBE": 0.55}}, "top_above_the_products_eV": {"covered": {"rev-vdW-DF2": 1.61, "r²SCAN+rVV10": 1.58, "optB88-vdW": 1.87, "RPBE": 1.49, "range": "0.38 eV, 23% of their mean size (0.29 eV without RPBE)"}, "clean": {"rev-vdW-DF2": 0.95, "r²SCAN+rVV10": 1.16, "optB88-vdW": 0.83, "RPBE": 0.94}}, "reaction_energy_eV": {"covered": {"rev-vdW-DF2": 1.14, "r²SCAN+rVV10": 1.07, "optB88-vdW": 1.41, "RPBE": 2.48, "range": "1.41 eV, 92% of their mean size (0.34 eV without RPBE)", "signs": "agree"}, "clean": {"rev-vdW-DF2": -0.07, "r²SCAN+rVV10": -0.16, "optB88-vdW": 0.02, "RPBE": 0.13}}, "rise_of_the_top_from_the_clean_face_eV": {"rev-vdW-DF2": 2.81, "r²SCAN+rVV10": 2.85, "optB88-vdW": 3.17, "RPBE": 3.57, "range": "0.76 eV, 25% of their mean size (0.36 eV without RPBE)", "signs": "agree"}, "rates": {"about": "By transition-state theory, at kT/h over the highest in free energy of the top and the two sides, with no tunnelling, diffusion or count of equivalent paths. Where two fragments meet, a constant is per site, and is to be multiplied by both coverages. The adsorbate's atoms vibrate harmonically on a rigid slab, with imaginary modes and those under 50 cm⁻¹ raised to that, which understates the entropy of what is loosely bound. They leave out the layer's own vibrations and the entropy of its arrangements.", "°C": [200, 300, 400], "forward": {"rev-vdW-DF2_zero_point_change_to_the_top_eV": 0.0, "rev-vdW-DF2_prefactor_over_the_top_at_300_°C_per_s": "2.6e+09", "log10_rate_constant_per_s": {"rev-vdW-DF2": [-19.7, -14.7, -11.2], "r²SCAN+rVV10": [-18.7, -13.9, -10.5], "optB88-vdW": [-25.4, -19.4, -15.2], "RPBE": [-32.8, -25.5, -20.4], "range": [14.1, 11.6, 9.9], "range_without_RPBE": [6.7, 5.5, 4.7]}}, "backward": {"rev-vdW-DF2_zero_point_change_to_the_top_eV": -0.05, "rev-vdW-DF2_prefactor_over_the_top_at_300_°C_per_s": "5.0e+12", "log10_rate_constant_per_s": {"rev-vdW-DF2": [-3.9, -1.0, 1.1], "r²SCAN+rVV10": [-3.7, -0.8, 1.2], "optB88-vdW": [-6.7, -3.3, -0.9], "RPBE": [-2.6, 0.1, 2.0], "range": [4.1, 3.4, 2.9], "range_without_RPBE": [3.0, 2.5, 2.1]}}, "from_the_gas": {"about": "Of an ideal gas that is trapped at every collision, and then either leaves or takes this step, on 15 sites a nm². It assumes a free way to where the path begins, which may be a ready hole in the layer, so the real chance may be orders of magnitude lower.", "collisions_per_site_and_s_at_10_Pa": [12000.0, 11000.0, 10000.0], "log10_chance_per_collision_if_the_way_in_is_free": {"rev-vdW-DF2": [-31.9, -27.2, -23.9], "r²SCAN+rVV10": [-30.9, -26.4, -23.2], "optB88-vdW": [-36.6, -31.1, -27.2], "RPBE": [-49.5, -41.7, -36.2], "range": [18.6, 15.3, 13.0], "range_without_RPBE": [5.7, 4.7, 4.0]}}}, "in_rev-vdW-DF2": {"apart": {"SiH3CH3*": "it lies clear of the slab", "CH3*": "C to 1 Si", "SiH3*": "Si to 2 Co and 3 Si; H to 1 Co"}, "along_the_path": {"before": {"eV_against_the_top_on_the_structures_mesh": -2.35, "parting_C1–Si5_Å": 1.89, "bonded": "it lies clear of the slab"}, "top": {"eV_against_the_top_on_the_structures_mesh": 0.0, "parting_C1–Si5_Å": 2.35, "bonded": "C to 1 Co; Si to 2 Co and 1 Si; H to 1 Co"}, "after": {"eV_against_the_top_on_the_structures_mesh": -0.33, "parting_C1–Si5_Å": 3.44, "bonded": "C to 1 Co; Si to 2 Co and 3 Si; H to 1 Co"}}, "at_the_top": {"bonds_to_the_slab_Å": {"C1–Co(s)": [2.05], "Si5–Co(s)": [2.36, 2.38], "Si5–Si(s)": [2.74], "H7–Co(s)": [1.55]}, "own_bonds_Å": {"C1–H2": 1.1, "C1–H3": 1.09, "C1–H4": 1.11, "C1–Si5": 2.35, "Si5–H6": 1.49, "Si5–H7": 1.89, "Si5–H8": 1.48}, "bader_charge_e": 0.07, "bader_charges_e": {"C1": -0.4, "H2": 0.12, "H3": 0.07, "H4": -0.02, "Si5": 1.8, "H6": -0.59, "H7": -0.31, "H8": -0.59}, "work_function_eV": {"the_layer_alone": 5.66, "with_it": 5.81}, "wavenumbers_cm-1": "55 180 250 280 284 363 459 529 562 586 691 711 823 874 950 1176 1344 1420 1644 2114 2186 2819 2906 3085", "to_the_nearest_spectators_Å": ["H2–Cl(l) 2.23", "H4–Cl(l) 2.31", "H6–Cl(l) 2.37"], "structure_Å": "C1 0.00 0.00 1.21; H2 1.02 -0.41 1.26; H3 -0.66 -0.44 1.96; H4 0.26 1.05 1.49; Si5 -1.40 1.83 0.76; H6 -0.72 3.03 1.32; H7 -2.54 3.20 0.12; H8 -2.12 1.29 1.93; Co(s) -0.27 -0.94 -0.60; Co(s) -0.80 1.48 -1.51; Si(s) -2.55 -0.28 -0.56; Co(s) -3.24 2.09 -0.69; Cl(l) 3.24 -0.63 1.41; Cl(l) 1.87 2.66 1.12; Cl(l) -0.19 5.34 1.33"}}, "notes": ["SiH3CH3* is bound differently on the clean face (Si to 1 Co and 1 Si; H to 1 Si; H to 1 Co), so the two faces' values are of unlike states.", "On the clean face, the C–Si distance is already 2.66 Å in the minimum before the saddle, which is past what counts as a bond.", "In RPBE the reactant lies above the free molecule at this structure, so barriers and rates from that state mean little there."], "doubts": ["Some of these results are doubtful; see the notes after them."], "notes_on_the_results": {"doubts": ["SiH3CH3*, with the layer, moves an atom of the slab by about 1.15 Å, so it doesn't simply lie on the face as that was cut.", "On PET-MAD 10 of 40 starts of SiH3CH3* on the clean face broke up, so it may split as it lands. Its state is only the lowest that stayed whole.", "CH3*, with the layer, moves an atom of the slab by about 1.18 Å, so it doesn't simply lie on the face as that was cut.", "SiH3*, with the layer, moves an atom of the slab by about 1.15 Å, so it doesn't simply lie on the face as that was cut.", "On a rigid slab the saddle has no imaginary mode, so its lowest one is left out of the rates."]}, "run_times": ["a search for a fragment's layers with the learned potential PET-MAD (114 atoms): 3,923 s on 16 vCPUs (AMD EPYC).", "anneals by molecular dynamics, and relaxations with a learned potential, and not DFT (106 atoms): 85 s on one shared H100.", "relaxations with a learned potential, and not DFT (106 atoms): 1 s on one shared H100.", "rev-vdW-DF2 relaxation of a slab in our DFT code, 5 runs (106 atoms): 79 to 143 s each on 16 vCPUs (AMD EPYC).", "rev-vdW-DF2 single point on a slab in our DFT code, with a search for lower electronic states, 4 runs (106 to 114 atoms): 41 to 2,616 s each on 16 vCPUs (AMD EPYC, Intel Xeon).", "a search for a fragment's poses with the learned potential PET-MAD (104 atoms): 585 s on 16 vCPUs (AMD EPYC).", "a search for a step's saddles with the learned potential PET-MAD, 3 runs (104 to 114 atoms): 2,373 to 2,632 s each on 16 vCPUs (AMD EPYC, Intel Xeon).", "a search for a fragment's poses among spectators with the learned potential PET-MAD (114 atoms): 1,396 s on 16 vCPUs (AMD EPYC).", "rev-vdW-DF2 search for a saddle and its ends in our DFT code, with the learned potential PET-MAD choosing the steps, 3 runs (114 atoms): 631 to 1,570 s each on 16 vCPUs (AMD EPYC, Intel Xeon).", "r²SCAN+rVV10 single point on a slab in our DFT code, with a search for lower electronic states, 2 runs (106 to 114 atoms): 174 to 275 s each on 16 vCPUs (AMD EPYC).", "optB88-vdW single point on a slab in our DFT code, with a search for lower electronic states, 2 runs (106 to 114 atoms): 95 to 107 s each on 16 vCPUs (AMD EPYC).", "RPBE single point on a slab in our DFT code, with a search for lower electronic states, 2 runs (106 to 114 atoms): 65 to 100 s each on 16 vCPUs (AMD EPYC).", "rev-vdW-DF2 force constants of an adsorbate by finite differences in our DFT code, 2 runs (114 atoms): 421 to 430 s each on 16 vCPUs (AMD EPYC)."]}